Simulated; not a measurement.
{"formula": "Nb4MoMn", "space_group": "P4/mmm", "property": "optical response and colour of a metal", "method": {"name": "r²SCAN", "program": "dft", "known_error": "In our tests on 21 metals, its reflectance near 633 nm missed the measured one by 4 percentage points in the median, but by 19 to 28 in copper, TiN and AuAl₂, and in an earlier test by 38 in VN."}, "notes": ["The spectrum is that of independent particles, without local fields or spin–orbit coupling. The free electrons' damping isn't calculated, but taken as 0.1 eV. The transitions between bands are smeared by 0.1 eV, and their lifetimes, which would smooth peaks and dips, are left out.", "A reflectance is a flat surface's at normal incidence, and the colour is that of its mirror reflection in daylight. They and ε are means over polarisations. The film is free-standing and has that mean ε, and the sunlight is AM1.5G. The sphere is far smaller than the wavelength, and a value for a range is a mean over photon energy.", "The lowest plasmon is taken as the first energy at which ε₁ rises through zero with an ε₂ under 2, or under 5 if that zero is sharp. The strongest peak of energy loss can lie far higher. Over 8 eV ε₁ often grazes zero, so the plasmon can be many eV wide, and another zero could have counted. Its energy hasn't been tested against measurement."], "structure": {"cell": {"a": 3.175, "c": 9.739}, "sites": [["Nb", "2g", 0, 0, 0.3472], ["Nb", "2h", 0.5, 0.5, 0.164], ["Mo", "1a", 0, 0, 0], ["Mn", "1d", 0.5, 0.5, 0.5]], "relaxed_in": "r²SCAN", "starting_structure": "a guess, made by putting other elements into a known structure and scaling its cell"}, "values": {"unscreened_plasma_energy_of_free_electrons_eV": 6.27, "least_unscreened_plasma_energy_over_polarisations_eV": 4.67, "polarisation_of_plasmon_and_onset": "across c", "lowest_plasmon_eV": 11.31, "interband_onset_eV": null, "reflectance_percent": {"450 nm": 61, "550 nm": 62, "633 nm": 63, "650 nm": 63}, "permittivity_at_633_nm": {"ε1": -2.5, "ε2": 34}, "interband_ε2": {"0.5 eV": 71, "0.75 eV": 41, "1 eV": 39, "1.25 eV": 43, "1.5 eV": 36, "2 eV": 33, "3 eV": 22, "5 eV": 16}, "plasmonic_quality_−ε1/ε2_at_633_nm": 0.07, "colour_CIELAB": {"L*": 83, "a*": 0, "b*": 2, "C*": 2}, "sunlight_absorbed_by_an_opaque_piece_percent": 34, "daylight_through_a_10_nm_film_percent": 13, "width_of_hyperbolic_range_eV": 0.0, "absorption_of_a_small_sphere_in_water_um2_per_um3": {"400 to 700 nm": 9.7, "700 to 1350 nm": 3.6}, "mean_interband_ε2_from_800_to_2500_nm": 43}, "ground_state": {"method": "r²SCAN", "program": "dft", "energy_above_hull_meV_per_atom": 47, "magnetic_order": "none"}, "notes_on_the_results": {"notes": ["The free electrons' plasma energy is 6.27 eV (6.9 across c and 4.7 along c). The plasmon is given for light polarised across c, where the crystal conducts best. With the transitions between bands, the lowest plasmon lies at 11.31 eV, where that polarisation's ε₁ rises through zero and ε₂, with the free electrons' part, is 1.2.", "Up to 8 eV, the mean ε₂ of the transitions between bands has a local peak of 21 at 4.4 eV. For light polarised across c, the ε₂ of the transitions between bands is already over 1 at 0.3 eV, the lowest energy that is looked at, so no onset is given. A clear window, in which it stays under 1 just above the plasmon, is looked for only where the plasmon lies under 5 eV.", "At 633 nm, depending on the polarisation, it reflects 62% across c and 65% along c, a contrast of 3 points.", "The absorption of a small sphere of it in water has no strong, clear peak between 0.5 and 5 eV, but rises to 30 μm² per μm³ by 5 eV. The sphere's plasmon needs ε₁ near −3.5 and a small ε₂.", "From 3.90 eV to 4.24 eV, ε₁ is negative for one polarisation and positive for another. But to count as hyperbolic it has to be larger in size than ε₂ in both, and no such range is 0.05 eV wide. Within that stretch it comes nearest at 4.16 eV, where ε is −1.2 + 19i across c and 1.2 + 20i along c."]}, "run_times": {"this_property": ["r²SCAN single point with independent-particle optics (6 atoms, 588 k-points, 147-point k-mesh for the optics, 102 bands, k·p interpolation between the k-points): 50 s on 4 vCPUs (AMD EPYC)."]}}